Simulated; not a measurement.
{"formula": "BaPd2As2", "space_group": "I4/mmm", "property": "relaxed structure and ground state", "method": {"name": "PBE+D3", "program": "dft", "in_general": "The crystal is relaxed with density functional theory in a plane-wave PAW code, using PBE+D3, with spin. That is PBE, a GGA functional, with the D3(BJ) correction for dispersion forces. DFT starts from a learned potential's guess (PET-MAD or PET-OMat) where that lies near the starting structure, and from the starting structure too where the guess goes far. A few collinear magnetic orders are tried wherever a moment survives, and the relaxation keeps the starting symmetry unless such an order lowers it. All this is at 0 K, for perfectly ordered crystals, without zero-point energy, spin–orbit coupling or a Hubbard U."}, "structure": {"cell": {"a": 4.463, "c": 10.374}, "sites": [["Ba", "2a", 0, 0, 0], ["Pd", "4d", 0, 0.5, 0.25], ["As", "4e", 0, 0, 0.3729]], "relaxed_in": "PBE+D3", "starting_structure": "a calculated one from the Materials Project", "before_relaxation": {"space_group": "I4/mmm", "cell": {"a": 4.531, "c": 10.696}, "sites": [["Ba", "2a", 0, 0, 0], ["Pd", "4d", 0, 0.5, 0.25], ["As", "4e", 0, 0, 0.3681]]}}, "values": {"volume_Å3_per_atom": 20.66, "density_g_per_cm3": 8.04, "formation_energy_eV_per_atom": -0.764, "band_gap_eV": 0.0, "magnetic_order": "none"}, "notes_on_the_results": {"notes": ["Relaxed BaPd₂As₂: space group I4/mmm, 5 atoms in the primitive cell, 20.66 Å³ per atom, 8.04 g/cm³", "Neighbours: Ba has 8 As at 3.42 Å and 8 Pd at 3.42 Å [2 more As at 3.87 Å]. Pd has 4 As at 2.57 Å and 4 Pd at 3.16 Å [PdAs₄ tetrahedron, angles 104 to 121°]. As has 4 Pd at 2.57 Å, 1 As at 2.64 Å and 4 Ba at 3.42 Å.", "Formation energy: −0.764 eV per atom, from bcc Ba (space group Im-3m), fcc Pd (space group Fm-3m) and grey As (space group R-3m).", "Magnetism: no moments. No lower state came from starting with parallel spins.", "Band gap (PBE+D3): none, so it is a metal. The density of states at the Fermi level, averaged over about 0.1 eV, is 0.43 per eV per atom."]}, "run_times": {"this_calculation": ["The learned potential PET-MAD, first guess at the structure, which DFT may not use (5 atoms): 16 s on 4 vCPUs (Intel Xeon).", "PBE+D3 single point, 5 runs (5 atoms): from 4 s (400 k-points, light settings) to 10 s (400 k-points, spin-polarised, light settings) on 4 vCPUs, summing to 35 s.", "PBE+D3 relaxation, 2 runs (5 atoms): 13 s (400 k-points, 5 steps) and 19 s (864 k-points, 4 steps) on 4 vCPUs (Intel Xeon).", "PBE+D3 single point with band energies (5 atoms, 512 k-points, bands at 199 k-points): 37 s on 4 vCPUs (Intel Xeon).", "s-dftd3, D3 dispersion energies at several volumes (5 atoms): 1 s on 4 vCPUs (Intel Xeon).", "Together these used 8.1 vCPU-minutes."]}}